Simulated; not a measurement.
{"formula": "La2Zr2O7", "space_group": "Fd-3m", "property": "the elastic constants, and the bulk, shear and Young's moduli", "method": {"name": "small strains, starting from the crystal as relaxed in MS2", "program": "VASP 6.6.1", "run_in": "MS2", "as_run": ["VASP strained the relaxed crystal, in MS2."], "in_general": "The cell is strained slightly along each independent direction, its atoms are relaxed, and the elastic constants are read from the stresses, in the ground state's own method and magnetic order. The moduli are Hill's means for a dense polycrystal at 0 K. They say how a perfect crystal gives at first, and nothing of when it yields or breaks. Our DFT code, VASP or ABINIT gives the forces and stresses, and our own scripts fit the constants to them. Outside our DFT code they also relax the atoms, and they correct VASP's stress for its cutoff."}, "notes": ["VASP strained the relaxed crystal, in MS2."], "structure": {"origin_choice": 2, "cell": {"a": 10.777}, "sites": [["La", "16c", 0, 0, 0], ["Zr", "16d", 0.5, 0.5, 0.5], ["O", "8a", 0.125, 0.125, 0.125], ["O", "48f", 0.4175, 0.125, 0.125]], "relaxed_in": "MS2", "starting_structure": "a measured one from the Crystallography Open Database"}, "values": {"bulk_modulus_in_GPa": 168, "shear_modulus_in_GPa": 88, "Young's_modulus_in_GPa": 225}, "notes_on_the_results": {"notes": ["Elastic constants in GPa (atoms relaxed under strains of about 1%): C₁₁ = 279, C₁₂ = 112, C₄₄ = 91.5.", "A polycrystal, by Hill's mean: bulk modulus 168 GPa, shear modulus 88.2 GPa, Young's modulus 225 GPa, Poisson's ratio 0.28."]}, "run_times": {"this_calculation": ["The learned potential PET-OMat, finite-difference Hessian to precondition DFT's relaxation, 2 runs (22 atoms): 8 to 11 s each on 4 vCPUs (Intel Xeon).", "VASP, MS2 relaxation in a fixed cell for the elastic constants, 2 runs (22 atoms, 4×4×4 k-mesh, 2 steps): 17 to 19 min each on 16 vCPUs (AMD EPYC).", "Together these used 9.5 vCPU-hours."]}}